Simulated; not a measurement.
{"material": "monolayer PtS₂ on TaSe₂", "family": "contacts to monolayer semiconductors", "design": {"channel": "PtS2", "contact": "TaSe2", "face": null}, "system": "monolayer PtS₂ on TaSe₂", "channel": "PtS₂", "contact": "TaSe₂", "contact_structure": "2H", "contact_face": "(0001)", "method": "One unstrained sheet on a slab of the contact, relaxed in r²SCAN+rVV10 by our DFT code, with 0.1 eV of Gaussian smearing, from a structure that the learned potential PET-MAD had chosen and relaxed. The free sheet's HSE06 band edges, with spin–orbit shifts from r²SCAN in VASP, are placed by the electrostatic potential at the sheet's innermost atoms. The values are the cells' weighted mean.", "check_against_measurements": {"summary": "Against published spectra of 18 monolayers on clean conductors (such as those of Bruix et al.), hole barriers were 0.20 eV off (root mean square, and 0.64 at worst), and the change from one channel to another 0.13 eV off, while three monolayer transistors' electron barriers (Xing et al. and Liu et al.) were 0.16 to 0.63 eV under the calculated ones. The change from one contact to another is much less sure: in those spectra it was 0.23 eV off, no better than predicting no change (0.20), and in devices, mostly of thicker flakes that were calculated as one sheet, it was 0.34 eV off against 0.42, a gain that rests on one laboratory's series, with only 5 of 14 large calculated changes measured at half their size or more. One more measured contact gave no result, as its relaxation didn't settle. A later comparison, with one spectrum each of MoSSe, WSSe, PtTe₂, phosphorene, arsenene and PbI₂ (such as that of Sakano et al.), was worse: their hole barriers were 0.38 eV off (0.73 for phosphorene), and a change of channel 0.41 eV, against 0.73 for predicting none. Beyond those, only the dichalcogenides of Mo and W, PtSe₂, InSe and GaSe were compared. The other properties, the metallic compounds and most of the other contacts weren't.", "properties": {"electron barrier": {"bar": "missed, with an error of 0.23 eV in a change of contact in spectra, against 0.20 for predicting no change, though it met the bar in devices and, over all the spectra, for a change of channel", "least_change_taken_as_resolved": "0.45 eV"}, "hole barrier": {"bar": "missed, with an error of 0.23 eV in a change of contact in spectra, against 0.20 for predicting no change, though it met the bar in devices and, over all the spectra, for a change of channel", "least_change_taken_as_resolved": "0.45 eV"}}, "failed": {"a barrier's change between two contacts, against spectra": "an error in a change of 0.23 eV, against a bar of 0.40 and 0.20 for predicting no change, though it beat that against devices"}}, "limits": "This is an ideal, clean and static contact to an undoped sheet, unlike a metal that is evaporated straight onto one. The free sheet's edges are moved rigidly, which leaves out the contact's screening of the gap and the mixing of their states. Barriers read from transistors can be far lower. Only pure Fe, Co and Ni have spin, and no charge density wave is looked for, though a contact's free top layer can relax into one. The sheet can shift one thin slab's work function by up to about 0.3 eV.", "definitions": "The electron barrier is the sheet's conduction edge less the Fermi level, and the hole barrier the Fermi level less its valence edge. The spacing is between the two facing planes of atoms. The work of separation parts the two without letting either relax.", "free_sheet": {"structure": "1T", "lattice_A": [3.523, 3.523], "ionisation_energy_eV": 6.964, "electron_affinity_eV": 4.313}, "values": {"electron_barrier_eV": 1.287, "hole_barrier_eV": 1.363, "work_function_of_slab_underside_eV": 5.619, "vacuum_level_change_on_adding_sheet_eV": -0.008, "rigid_work_of_separation_J_per_m2": 0.315, "spacing_between_outer_planes_A": 3.123}, "cells": [{"contact_thickness": "2 layers", "contact_strains": [0.0208, 0.0208], "area_A2": 10.75, "weight": 0.481, "values": {"electron_barrier_eV": 1.404, "hole_barrier_eV": 1.246, "work_function_of_slab_underside_eV": 5.683, "vacuum_level_change_on_adding_sheet_eV": 0.053, "rigid_work_of_separation_J_per_m2": 0.343, "spacing_between_outer_planes_A": 2.939}, "largest_force_eV_per_A": 0.004, "structure_from_learned_potential": {"cell_A": [[3.523, 0.0, 0.0], [-1.762, 3.051, 0.0], [0.0, 0.0, 29.17]], "symbols": ["Pt", "S", "S", "Se", "Ta", "Se", "Se", "Ta", "Se"], "positions_A": [[1.746, 1.026, 20.918], [1.745, 3.062, 22.17], [3.507, 2.044, 19.677], [-0.032, 0.008, 16.774], [1.727, 1.022, 15.144], [-0.036, 0.005, 13.506], [0.0, 2.034, 10.271], [1.762, 1.017, 8.645], [0.0, 2.034, 7.0]]}, "structure_after_dft": {"cell_A": [[3.523, 0.0, 0.0], [-1.762, 3.051, 0.0], [0.0, 0.0, 29.17]], "symbols": ["Pt", "S", "S", "Se", "Ta", "Se", "Se", "Ta", "Se"], "positions_A": [[1.741, 1.025, 20.901], [1.741, 3.059, 22.152], [3.503, 2.042, 19.662], [-0.014, 0.005, 16.723], [1.748, 1.022, 15.088], [-0.013, 0.005, 13.448], [0.0, 2.034, 10.353], [1.762, 1.017, 8.721], [0.0, 2.034, 7.076]]}}, {"contact_thickness": "2 layers", "contact_strains": [-0.0193, -0.0193], "area_A2": 129.0, "weight": 0.519, "values": {"electron_barrier_eV": 1.178, "hole_barrier_eV": 1.472, "work_function_of_slab_underside_eV": 5.559, "vacuum_level_change_on_adding_sheet_eV": -0.064, "rigid_work_of_separation_J_per_m2": 0.288, "spacing_between_outer_planes_A": 3.294}, "largest_force_eV_per_A": 0.037, "structure_from_learned_potential": {"cell_A": [[0.0, 12.205, 0.0], [-10.57, -6.103, 0.0], [0.0, 0.0, 29.681]], "symbols": ["Pt", "S", "S", "Pt", "S", "S", "Pt", "S", "S", "Pt", "S", "S", "Pt", "S", "S", "Pt", "S", "S", "Pt", "S", "S", "Pt", "S", "S", "Pt", "S", "S", "Pt", "S", "S", "Pt", "S", "S", "Pt", "S", "S", "Se", "Se", "Se", "Se", "Se", "Se", "Se", "Se", "Se", "Se", "Se", "Se", "Se", "Ta", "Ta", "Ta", "Ta", "Ta", "Ta", "Ta", "Ta", "Ta", "Ta", "Ta", "Ta", "Ta", "Se", "Se", "Se", "Se", "Se", "Se", "Se", "Se", "Se", "Se", "Se", "Se", "Se", "Se", "Se", "Se", "Se", "Se", "Se", "Se", "Se", "Se", "Se", "Se", "Se", "Se", "Ta", "Ta", "Ta", "Ta", "Ta", "Ta", "Ta", "Ta", "Ta", "Ta", "Ta", "Ta", "Ta", "Se", "Se", "Se", "Se", "Se", "Se", "Se", "Se", "Se", "Se", "Se", "Se", "Se"], "positions_A": [[-16.516, -0.104, 21.392], [-16.522, 1.917, 22.668], [-14.736, 0.918, 20.178], [-12.985, -0.098, 21.422], [-12.983, 1.935, 22.681], [-11.221, 0.924, 20.181], [-14.754, 2.945, 21.434], [-14.767, 4.987, 22.682], [-12.997, 3.977, 20.205], [-16.523, 5.995, 21.415], [-16.525, 8.043, 22.643], [-14.766, 7.011, 20.175], [-11.227, 2.957, 21.424], [-11.231, 4.997, 22.675], [-9.479, 3.984, 20.158], [-13.003, 6.009, 21.434], [-13.008, 8.052, 22.674], [-11.248, 7.034, 20.183], [-14.758, 9.057, 21.398], [-14.759, 11.088, 22.652], [-12.984, 10.077, 20.169], [-7.708, 2.951, 21.382], [-7.707, 4.983, 22.638], [-5.943, 3.968, 20.133], [-9.476, 6.007, 21.41], [-9.477, 8.035, 22.677], [-7.713, 7.023, 20.16], [-11.236, 9.058, 21.429], [-11.226, 11.094, 22.681], [-9.474, 10.066, 20.176], [-7.714, 9.044, 21.424], [-7.712, 11.082, 22.675], [-5.951, 10.053, 20.189], [-9.466, 12.102, 21.42], [-9.456, 14.147, 22.658], [-7.716, 13.109, 20.156], [-0.001, -0.015, 16.883], [-0.815, 3.281, 16.894], [-3.236, 0.929, 16.874], [-5.684, -1.395, 16.868], [-8.131, -3.743, 16.89], [-1.649, 6.571, 16.879], [-4.07, 4.227, 16.901], [-6.5, 1.878, 16.906], [-8.949, -0.468, 16.893], [-2.447, 9.853, 16.847], [-4.893, 7.528, 16.879], [-7.325, 5.167, 16.91], [-9.774, 2.801, 16.892], [-1.346, 1.408, 15.2], [-2.177, 4.685, 15.209], [-4.611, 2.346, 15.216], [-7.055, 0.01, 15.208], [-9.495, -2.348, 15.209], [-2.998, 7.968, 15.184], [-5.431, 5.629, 15.22], [-7.866, 3.283, 15.229], [-10.308, 0.926, 15.206], [-3.8, -0.934, 15.178], [-6.246, -3.28, 15.195], [-8.676, 6.57, 15.215], [-0.535, 10.32, 15.192], [0.004, -0.0, 13.513], [-0.818, 3.289, 13.516], [-3.253, 0.952, 13.512], [-5.706, -1.399, 13.507], [-8.144, -3.756, 13.519], [-1.633, 6.562, 13.512], [-4.078, 4.225, 13.528], [-6.511, 1.887, 13.531], [-8.949, -0.471, 13.52], [-2.441, 9.855, 13.501], [-4.899, 7.504, 13.512], [-7.325, 5.158, 13.535], [-9.752, 2.807, 13.522], [-1.897, -0.469, 10.367], [-2.71, 2.816, 10.367], [-5.149, 0.469, 10.367], [-7.589, -1.878, 10.367], [-10.028, -4.225, 10.367], [-3.523, 6.102, 10.367], [-5.962, 3.755, 10.367], [-8.402, 1.408, 10.367], [-0.271, 5.164, 10.367], [-4.336, 9.388, 10.367], [-6.776, 7.041, 10.367], [-9.215, 4.694, 10.367], [-1.084, 8.45, 10.367], [-1.355, 1.408, 8.69], [-2.168, 4.694, 8.69], [-4.607, 2.347, 8.69], [-7.047, 0.0, 8.69], [-9.486, -2.347, 8.69], [-2.981, 7.98, 8.69], [-5.42, 5.633, 8.69], [-7.86, 3.286, 8.69], [-10.299, 0.939, 8.69], [-3.794, -0.939, 8.69], [-6.234, -3.286, 8.69], [-8.673, 6.572, 8.69], [-0.542, 10.327, 8.69], [-1.897, -0.469, 7.0], [-2.71, 2.816, 7.0], [-5.149, 0.469, 7.0], [-7.589, -1.878, 7.0], [-10.028, -4.225, 7.0], [-3.523, 6.102, 7.0], [-5.962, 3.755, 7.0], [-8.402, 1.408, 7.0], [-0.271, 5.164, 7.0], [-4.336, 9.388, 7.0], [-6.776, 7.041, 7.0], [-9.215, 4.694, 7.0], [-1.084, 8.45, 7.0]]}, "structure_after_dft": {"cell_A": [[0.0, 12.205, 0.0], [-10.57, -6.103, 0.0], [0.0, 0.0, 29.681]], "symbols": ["Pt", "S", "S", "Pt", "S", "S", "Pt", "S", "S", "Pt", "S", "S", "Pt", "S", "S", "Pt", "S", "S", "Pt", "S", "S", "Pt", "S", "S", "Pt", "S", "S", "Pt", "S", "S", "Pt", "S", "S", "Pt", "S", "S", "Se", "Se", "Se", "Se", "Se", "Se", "Se", "Se", "Se", "Se", "Se", "Se", "Se", "Ta", "Ta", "Ta", "Ta", "Ta", "Ta", "Ta", "Ta", "Ta", "Ta", "Ta", "Ta", "Ta", "Se", "Se", "Se", "Se", "Se", "Se", "Se", "Se", "Se", "Se", "Se", "Se", "Se", "Se", "Se", "Se", "Se", "Se", "Se", "Se", "Se", "Se", "Se", "Se", "Se", "Se", "Ta", "Ta", "Ta", "Ta", "Ta", "Ta", "Ta", "Ta", "Ta", "Ta", "Ta", "Ta", "Ta", "Se", "Se", "Se", "Se", "Se", "Se", "Se", "Se", "Se", "Se", "Se", "Se", "Se"], "positions_A": [[-16.518, -0.096, 21.387], [-16.522, 1.925, 22.655], [-14.738, 0.925, 20.166], [-12.988, -0.09, 21.414], [-12.987, 1.942, 22.667], [-11.222, 0.93, 20.173], [-14.756, 2.955, 21.423], [-14.766, 4.993, 22.666], [-12.998, 3.983, 20.188], [-16.524, 6.004, 21.407], [-16.526, 8.049, 22.635], [-14.767, 7.019, 20.165], [-11.229, 2.964, 21.415], [-11.232, 5.002, 22.66], [-9.481, 3.988, 20.149], [-13.003, 6.016, 21.422], [-13.008, 8.056, 22.661], [-11.249, 7.041, 20.171], [-14.761, 9.064, 21.392], [-14.76, 11.094, 22.642], [-12.986, 10.084, 20.163], [-7.711, 2.959, 21.378], [-7.709, 4.99, 22.629], [-5.946, 3.975, 20.13], [-9.477, 6.014, 21.4], [-9.477, 8.04, 22.664], [-7.714, 7.029, 20.151], [-11.237, 9.065, 21.42], [-11.228, 11.099, 22.67], [-9.475, 10.073, 20.17], [-7.714, 9.053, 21.415], [-7.712, 11.088, 22.663], [-5.952, 10.061, 20.177], [-9.468, 12.11, 21.413], [-9.459, 14.152, 22.648], [-7.716, 13.116, 20.15], [-0.027, -0.016, 16.856], [-0.805, 3.289, 16.95], [-3.221, 0.933, 16.849], [-5.684, -1.394, 16.827], [-8.16, -3.728, 16.901], [-1.636, 6.55, 16.886], [-4.034, 4.237, 16.929], [-6.454, 1.848, 16.889], [-8.947, -0.494, 16.927], [-2.46, 9.832, 16.785], [-4.912, 7.53, 16.81], [-7.345, 5.178, 16.849], [-9.759, 2.774, 16.838], [-1.329, 1.518, 15.185], [-2.113, 4.645, 15.194], [-4.57, 2.417, 15.201], [-7.153, 0.001, 15.192], [-9.553, -2.342, 15.191], [-2.949, 7.87, 15.162], [-5.368, 5.532, 15.201], [-7.792, 3.229, 15.211], [-10.287, 0.841, 15.191], [-3.807, -0.887, 15.154], [-6.319, -3.269, 15.176], [-8.7, 6.64, 15.199], [-0.507, 10.325, 15.171], [-0.018, -0.0, 13.512], [-0.808, 3.296, 13.437], [-3.233, 0.959, 13.502], [-5.704, -1.399, 13.509], [-8.167, -3.742, 13.479], [-1.617, 6.54, 13.474], [-4.041, 4.235, 13.473], [-6.462, 1.858, 13.518], [-8.944, -0.492, 13.462], [-2.45, 9.836, 13.518], [-4.915, 7.509, 13.538], [-7.342, 5.171, 13.564], [-9.737, 2.778, 13.541], [-1.897, -0.469, 10.387], [-2.71, 2.816, 10.387], [-5.149, 0.469, 10.387], [-7.589, -1.878, 10.387], [-10.028, -4.225, 10.387], [-3.523, 6.102, 10.387], [-5.962, 3.755, 10.387], [-8.402, 1.408, 10.387], [-0.271, 5.164, 10.387], [-4.336, 9.388, 10.387], [-6.776, 7.041, 10.387], [-9.215, 4.694, 10.387], [-1.084, 8.45, 10.387], [-1.355, 1.408, 8.711], [-2.168, 4.694, 8.711], [-4.607, 2.347, 8.711], [-7.047, 0.0, 8.711], [-9.486, -2.347, 8.711], [-2.981, 7.98, 8.711], [-5.42, 5.633, 8.711], [-7.86, 3.286, 8.711], [-10.299, 0.939, 8.711], [-3.794, -0.939, 8.711], [-6.234, -3.286, 8.711], [-8.673, 6.572, 8.711], [-0.542, 10.327, 8.711], [-1.897, -0.469, 7.023], [-2.71, 2.816, 7.023], [-5.149, 0.469, 7.023], [-7.589, -1.878, 7.023], [-10.028, -4.225, 7.023], [-3.523, 6.102, 7.023], [-5.962, 3.755, 7.023], [-8.402, 1.408, 7.023], [-0.271, 5.164, 7.023], [-4.336, 9.388, 7.023], [-6.776, 7.041, 7.023], [-9.215, 4.694, 7.023], [-1.084, 8.45, 7.023]]}}], "notes_on_the_results": {"notes": ["in the second cell, the contact's top layer has distorted, by up to 0.12 Å, as in a charge density wave that fits this cell or by the sheet's pull, while the slab's bottom was held flat, so the barriers and the step in the vacuum level include any change that this makes in the contact"]}, "run_times": ["starting structure from the learned potential PET-MAD, 2 runs (9 to 114 atoms): 19 to 39 s each on 16 vCPUs (AMD EPYC).", "r²SCAN+rVV10 relaxation in our DFT code (9 atoms): 72 s on 16 vCPUs (Intel Xeon).", "r²SCAN+rVV10 single point in our DFT code (9 atoms): 20 s on 16 vCPUs (AMD EPYC).", "r²SCAN+rVV10 single points on the whole and its two parts in our DFT code (9 atoms): 22 s on 16 vCPUs (AMD EPYC).", "r²SCAN+rVV10 relaxation in our DFT code (114 atoms): 1,490 s on 60 vCPUs (AMD EPYC).", "r²SCAN+rVV10 single point in our DFT code (114 atoms): 149 s on 60 vCPUs (AMD EPYC).", "r²SCAN+rVV10 single points on the whole and its two parts in our DFT code (114 atoms): 182 s on 60 vCPUs (AMD EPYC)."]}